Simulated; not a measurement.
{"formula": "Sc4Sb3P", "space_group": "Cmmm", "property": "plasma frequency and Fermi velocity", "method": {"name": "r²SCAN", "program": "The DFT code and BoltzTraP2 26.3.1", "known_error": "In our tests on 28 metals, its plasma frequencies missed the measured ones by 13% in the median and were mostly too high, most of all in the magnets Fe and FeSn, at 1.7 and 2.6 times the measured."}, "notes": ["BoltzTraP2 interpolated the bands from 9265 irreducible k-points. The sums over the Fermi surface are at 300 K, without spin–orbit coupling. The plasma frequency is Drude's, unscreened. All electrons are taken to have one mean free path λ, which isn't calculated. Correlations that make electrons heavier are left out."], "structure": {"cell": {"a": 8.174, "b": 11.495, "c": 4.038}, "sites": [["Sc", "4g", 0.2307, 0, 0], ["Sc", "4j", 0, 0.2391, 0.5], ["Sb", "2c", 0.5, 0, 0.5], ["Sb", "4e", 0.25, 0.25, 0], ["P", "2d", 0, 0, 0.5]], "relaxed_in": "r²SCAN", "starting_structure": "a calculated one from the Alexandria database"}, "values": {"plasma_frequency_eV": 2.42, "rms_fermi_velocity_1e5_m_per_s": 5.93, "resistivity_times_mean_free_path_1e-16_ohm_m2": 51.3, "lowest_plasma_frequency_eV": 2.24, "highest_plasma_frequency_eV": 2.64, "resistivity_times_mean_free_path_along_best_axis_1e-16_ohm_m2": 43.7, "resistivity_times_mean_free_path_along_worst_axis_1e-16_ohm_m2": 58.8}, "ground_state": {"method": "r²SCAN", "program": "dft", "energy_above_hull_meV_per_atom": 48, "magnetic_order": "none"}, "notes_on_the_results": {"notes": ["The plasma frequency is 2.64 eV along b, 2.37 along c and 2.24 along a, with a root mean square of 2.42. On their own k-mesh, these sums have 0.15 states per eV and atom at the Fermi level.", "The resistivity times λ is 43.7 × 10⁻¹⁶ Ω m² along b, 53.7 along c and 58.8 along a, with a harmonic mean of 51.3."]}, "run_times": {"this_property": ["r²SCAN single point with band energies (8 atoms, 240 k-points, bands at 74 k-points): 18 s on 4 vCPUs (AMD EPYC).", "r²SCAN single point with band energies, 14 runs (8 atoms, 240 k-points): from 11 s (bands at 185 k-points) to 40 s (bands at 2,317 k-points) on 16 vCPUs (AMD EPYC), summing to 5.5 min.", "BoltzTraP2, band interpolation and Boltzmann transport, 4 runs (8 atoms, 5 bands): from 3 s (185 irreducible k-points) to 13 s (1,233 irreducible k-points) on 4 vCPUs (AMD EPYC), summing to 26 s.", "BoltzTraP2, band interpolation and Boltzmann transport, 2 runs (8 atoms, 5 bands): 40 s (3,372 irreducible k-points) and 6.3 min (9,265 irreducible k-points) on 32 vCPUs (AMD EPYC).", "Together these used 5.3 vCPU-hours."]}}